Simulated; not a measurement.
{"formula": "Zn4CrSe5", "space_group": "Cm", "property": "electric field gradients and quadrupole couplings", "method": {"name": "r²SCAN", "program": "dft", "known_error": "In our tests on 74 crystals, none a known magnet or with a U, 83 quadrupole couplings lay typically 10% from the measured ones, but small ones can be far off, and in four salts with nearly degenerate d orbitals Fe's Mössbauer splittings were mostly 1.6 to 3 times too large."}, "notes": ["The gradients are for atoms at rest. Vzz is the tensor's principal value of largest size. A coupling is the size of eQVzz/h, for the isotope's tabulated quadrupole moment Q (Stone, IAEA, INDC(NDS)-0833, 2021). A site's number counts its element's sites in the structure's order.", "The gradients are those of the magnetic state, whose order, uneven filling of the orbitals or slight distortion can give a site a gradient or an asymmetry that the structure's symmetry forbids. Where it makes a site's atoms differ, the largest is given. An NQR line leaves out the hyperfine field of that order, which would split it.", "The remaining notes are on the crystal's structure and ground state.", "Without a U, r²SCAN can turn an insulating sulfide or selenide with moments into a metal, as r²SCAN did GaV₄S₈ in our tests, though most such metals had no gap in HSE06 either.", "r²SCAN can give a metal moments that are too large, or that the real one lacks, and can choose the wrong order.", "r²SCAN puts the magnetic metals Cr, Fe and Co too low in energy beside many of their compounds, so this crystal's energy above the hull may be too high."], "caution": "Some of these results are doubtful; see the notes after them.", "values": {"sites": {"Zn1": {"Vzz_1e21_V_per_m2": 0.99, "asymmetry": 0.84, "Vzz_axis": "along a (towards a neighbouring Se)", "isotope": "67Zn", "quadrupole_coupling_size_MHz": 2.93, "highest_NQR_line_MHz": 0.797}, "Zn2": {"Vzz_1e21_V_per_m2": 0.98, "asymmetry": 0.19, "Vzz_axis": "towards a neighbouring Se", "isotope": "67Zn", "quadrupole_coupling_size_MHz": 2.9, "highest_NQR_line_MHz": 0.865}, "Zn3": {"Vzz_1e21_V_per_m2": -0.19, "asymmetry": 0.93, "Vzz_axis": "along b", "isotope": "67Zn", "quadrupole_coupling_size_MHz": 0.558, "highest_NQR_line_MHz": 0.149}, "Zn4": {"Vzz_1e21_V_per_m2": -0.55, "asymmetry": 0.39, "Vzz_axis": "at 13° to its shortest bond (to Se)", "isotope": "67Zn", "quadrupole_coupling_size_MHz": 1.63, "highest_NQR_line_MHz": 0.475}, "Cr": {"Vzz_1e21_V_per_m2": -2.36, "asymmetry": 0.5, "isotope": "53Cr", "quadrupole_coupling_size_MHz": 8.58, "highest_NQR_line_MHz": 4.46}, "Se1": {"Vzz_1e21_V_per_m2": -6.51, "asymmetry": 0.21}, "Se2": {"Vzz_1e21_V_per_m2": 5.45, "asymmetry": 0.16}, "Se3": {"Vzz_1e21_V_per_m2": -0.87, "asymmetry": 0.81}, "Se4": {"Vzz_1e21_V_per_m2": 0.53, "asymmetry": 0.12}, "Se5": {"Vzz_1e21_V_per_m2": -4.8, "asymmetry": 0.16}}}, "structure": {"cell": {"a": 13.38, "b": 3.983, "c": 9.829, "beta": 118.34}, "sites": [["Zn", "2a", 0, 0, 0], ["Zn", "2a", 0.2023, 0, 0.795], ["Zn", "2a", 0.4067, 0, 0.6039], ["Zn", "2a", 0.6112, 0, 0.4024], ["Cr", "2a", 0.8033, 0, 0.1929], ["Se", "2a", 0.0104, 0, 0.2553], ["Se", "2a", 0.1969, 0, 0.0423], ["Se", "2a", 0.4018, 0, 0.8508], ["Se", "2a", 0.604, 0, 0.6482], ["Se", "2a", 0.8094, 0, 0.4543]], "relaxed_in": "r²SCAN", "starting_structure": "a guess, made by putting other elements into another crystal's structure, and relaxing or resizing it with learned potentials"}, "ground_state": {"method": "r²SCAN", "program": "dft", "energy_above_hull_meV_per_atom": 74, "magnetic_order": "ferromagnetic", "kind_of_order_is_decided_in_this_method": false}, "notes_on_the_results": {"notes": ["At Cr, Se1, Se2, Se3, Se4 and Se5, a coarser mesh of k-points may change the gradient by up to a quarter, or by 0.04 × 10²¹ V/m² where it is small.", "Where the asymmetry is near 1, Vzz's sign and axis say little.", "The remaining notes are on the crystal's structure and ground state.", "The magnetic order is undecided, since the lowest states are too close to rank with confidence."]}, "run_times": {"this_property": ["r²SCAN single point with electric field gradients, 2 runs (10 atoms, spin-polarised): 2.6 min (864 k-points) and 4.1 min (1,701 k-points) on 16 vCPUs (AMD EPYC)."]}}